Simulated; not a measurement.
{"formula": "Lu2TiO5", "space_group": "Cmcm", "property": "dielectric response", "method": {"name": "r²SCAN perturbation theory, at 0 K", "program": "dft", "known_error": "In our tests against measurements, in r²SCAN, electronic permittivities under 5, in transition metals' compounds, were typically 10% off (4 crystals)."}, "notes": ["The indices and the reflectance, at normal incidence, hold well below the gap and above the vibrations, and the polarisability is by Clausius and Mossotti's relation. A single permittivity is a mean over directions, and the single index and the reflectance follow from the mean electronic permittivity. The principal indices are listed lowest first, and the birefringence is their spread.", "Tensors have x along a and y in the plane of a and b, and a Born tensor is that of the atom at its site's listed position, with a row for each direction of the field. An element's sites are numbered in the structure's order.", "The listed frequencies are harmonic, at Γ and transverse, with each degenerate set given once, and a negative one is imaginary. Stability away from Γ wasn't calculated.", "The remaining notes are on the crystal's structure and ground state.", "In a wide-gap oxide of Ti, V, Nb, Ta, Mo or W, the gap in r²SCAN is typically 0 to 15% below the measured edge of absorption, by our tests."], "caution": "The crystal's structure or ground state is in some doubt; see the notes after the results.", "values": {"static_permittivity": null, "electronic_permittivity": 4.18, "ionic_permittivity": null, "refractive_index": 2.04, "principal_refractive_indices": [2.016, 2.033, 2.082], "birefringence": 0.067, "reflectance_below_the_gap": 0.118, "electronic_polarisability_Å3_per_formula_unit": 13.6, "static_permittivity_tensor": null, "electronic_permittivity_tensor": [[4.13, 0, 0], [0, 4.06, 0], [0, 0, 4.34]], "born_charges_e": [{"site": "Lu", "mean": 3.63, "tensor": [[3.44, 0, 0], [0, 3.77, 0.1], [0, -0.04, 3.67]]}, {"site": "Ti", "mean": 5.24, "tensor": [[5.13, 0, 0], [0, 4.5, 0], [0, 0, 6.08]]}, {"site": "O1", "mean": -2.53, "tensor": [[-4.09, 0, 0], [0, -1.51, 0], [0, 0, -1.98]]}, {"site": "O2", "mean": -2.5, "tensor": [[-0.92, 0, 0], [0, -3.29, -0.87], [0, -1.27, -3.28]]}, {"site": "O3", "mean": -2.49, "tensor": [[-3.03, 0, 0], [0, -1.98, 0.44], [0, 0.28, -2.45]]}], "infrared_active_frequencies_cm-1": [-104, 80, 137, 228, 232, 244, 270, 313, 331, 362, 409, 429, 434, 489, 567, 580, 598, 723], "permittivity_that_each_adds": null, "other_optical_frequencies_cm-1": [-102, 86, 109, 109, 113, 119, 141, 145, 178, 182, 194, 268, 270, 339, 352, 357, 396, 399, 431, 440, 509, 516, 548, 589, 612, 749, 758], "highest_polar_longitudinal_frequency_cm-1": 813}, "structure": {"cell": {"a": 4.001, "b": 10.754, "c": 10.31}, "sites": [["Lu", "8f", 0, 0.1428, 0.0691], ["Ti", "4c", 0, 0.8278, 0.25], ["O", "4c", 0, 0.2734, 0.25], ["O", "8f", 0, 0.0501, 0.6226], ["O", "8f", 0, 0.292, 0.5904]], "relaxed_in": "r²SCAN", "starting_structure": "a calculated one from the Materials Project"}, "ground_state": {"method": "r²SCAN", "program": "dft", "energy_above_hull_meV_per_atom": 64, "magnetic_order": "none"}, "notes_on_the_results": {"notes": ["The static permittivity is too unsure to count as a result. A vibration at Γ is imaginary, at 104i cm⁻¹, so in r²SCAN the crystal would distort, unless zero-point motion or heat holds it. The ions' response holds only at a minimum. Moving the atoms along the vibration at 104i cm⁻¹ would lower the space group to Ama2. From the electrons and the real vibrations alone, the static permittivity would be 13.4 along a, 10.2 along b and 20.8 along c, with a mean of 14.8. That leaves out a polar vibration that came out imaginary or at zero, so a real crystal's value may be far higher for a field along that vibration's dipole.", "The lowest optical vibration's kinetic energy is 82% Ti and 11% O, and the highest one's 79% O and 20% Ti.", "The structure's symmetry forbids piezoelectricity.", "The remaining notes are on the crystal's structure and ground state.", "The crystal lies 64 meV per atom above another structure of this formula, one from the Materials Project in space group Pnma."]}, "run_times": {"this_property": ["r²SCAN DFPT Γ-point phonons, permittivity and Born charges with their ground state (16 atoms, 48 k-points, further k-points of its own for the field's response): 2.1 min on 4 vCPUs (Intel Xeon 6975P-C)."]}}